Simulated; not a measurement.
{"formula": "Bi4CoFe3O12", "space_group": "P1", "property": "band gap and magnetic moments under pressure", "method": {"name": "r²SCAN+U (U = 2.3 eV on Co and 2.5 eV on Fe), from cells of slightly less and more volume with the shape and atoms relaxed, at 0 K", "program": "dft", "known_error": "In our tests of r²SCAN on nine mostly stiff crystals without moments, the gap's dE/d ln V was on average 1.0 eV from the measured one and its dE/dP 7 meV per GPa, though a soft crystal's error per GPa can be many times that, and those tests say nothing of a magnet's slopes."}, "notes": ["The slopes leave out spin–orbit coupling, which can change them.", "The remaining notes are on the crystal's structure and ground state.", "In our tests on oxides, the gap in r²SCAN with a U missed measured ones by 0.5 eV on average, and was about as often too wide as too narrow.", "r²SCAN+U can choose the wrong magnetic order, or give one to a crystal that really has none."], "values": {"gap_slope_with_pressure_meV_per_GPa": -13.5, "gap_slope_with_log_volume_eV": 1.43, "least_direct_gap_slope_with_log_volume_eV": null, "log_moment_slope_with_log_volume": 0.19, "hydrostatic_bulk_modulus_GPa": 106}, "structure": {"cell": {"a": 5.619, "b": 5.575, "c": 9.668, "alpha": 89.57, "beta": 72.93, "gamma": 60.64}, "sites": [["Bi", "1a", 0, 0, 0], ["Bi", "1a", -0.0147, 0.5096, 0.5091], ["Bi", "1a", 0.4948, 0.2516, 0.7533], ["Bi", "1a", 0.4932, 0.7511, 0.2515], ["Co", "1a", 0.1567, 0.9204, 0.6416], ["Fe", "1a", 0.1558, 0.421, 0.1454], ["Fe", "1a", 0.661, 0.6697, 0.8926], ["Fe", "1a", 0.6531, 0.1712, 0.3932], ["O", "1a", 0.3515, 0.5596, 0.9935], ["O", "1a", 0.3609, 0.8838, 0.7857], ["O", "1a", 0.3432, 0.0462, 0.4931], ["O", "1a", 0.3559, 0.0297, 0.0545], ["O", "1a", 0.3491, 0.5162, 0.5606], ["O", "1a", 0.347, 0.3896, 0.2908], ["O", "1a", 0.8562, 0.341, 0.7414], ["O", "1a", 0.8529, 0.5099, 0.0371], ["O", "1a", 0.8468, 0.8443, 0.2417], ["O", "1a", 0.8471, 0.3713, 0.3065], ["O", "1a", 0.8459, 1, 0.5373], ["O", "1a", 0.8638, 0.8662, 0.803]], "relaxed_in": "r²SCAN+U (U = 2.3 eV on Co and 2.5 eV on Fe)", "starting_structure": "a calculated one from the Alexandria database"}, "ground_state": {"method": "r²SCAN+U", "program": "dft", "energy_above_hull_meV_per_atom": 26, "band_gap_eV": 1.57, "band_gap_with_spin_orbit_eV": 1.54, "magnetic_order": "ferrimagnetic", "kind_of_order_is_decided_in_this_method": false}, "notes_on_the_results": {"notes": ["With 2% less and more volume (steps of 0.02 in ln V), and the shape and atoms relaxed, in the same magnetic order, the pressure changes by +2.31 and −1.95 GPa, which is a bulk modulus of 106 GPa. Each 1% of volume changes a by 0.42%, b by 0.25% and c by 0.21%, and the angles too.", "The r²SCAN+U gap changes by −27 meV when squeezed and by +30 meV when stretched, so dE/d ln V is 1.43 eV and dE/dP is −13.5 meV per GPa.", "The least direct gap is given no slope, since the cell folds the bands of a smaller one.", "The integral of the spin density's size, which is 0.85 μB per atom, changes by −0.36% when squeezed and by +0.38% when stretched, so d ln m/d ln V is 0.19. The net moment doesn't change."]}, "run_times": {"this_property": ["r²SCAN+U relaxation in a fixed cell, 9 runs (20 atoms, 168 k-points, spin-polarised): from 2.3 min (4 steps) to 6.3 min (7 steps) on 16 vCPUs (AMD EPYC), summing to 38 min.", "r²SCAN+U single point with band energies, 3 runs (20 atoms, 168 k-points, bands at 98 k-points, spin-polarised): 71 to 83 s each on 16 vCPUs (AMD EPYC), summing to 3.8 min.", "Together these used 11 vCPU-hours."]}}